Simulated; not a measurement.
{"formula": "CrPS3", "space_group": "Pnma", "property": "magnetic ordering temperature, exchange couplings and magnons", "method": {"name": "r²SCAN+rVV10 fit to collinear orders' energies, with a classical Monte Carlo", "program": "The DFT code and UppASD 6.0.2", "known_error": "On insulators in our tests, it came within a quarter of the measured ordering temperature for 8 of 17, and was mostly too high."}, "notes": ["The couplings are from the energies of collinear orders, with the relaxed crystal held. 12 runs were made, in cells of up to 40 atoms. The k-meshes have 28 to 60 points.", "The magnons are from linear spin-wave theory without anisotropy.", "The Curie–Weiss temperature is much rougher than an ordering temperature, and can have the wrong sign where couplings compete.", "A coupling's neighbours are the number of such pairs that an atom of its first site has, on average.", "With the same couplings, quantum spins S would have mean-field and Curie–Weiss temperatures (S + 1)/S times as large as these classical ones.", "For Cr, Mn, Fe and Ni, r²SCAN's couplings are about 1.2 to 2.2 times too strong (judging by Alaei et al., arXiv:2504.15764). Classical spins order too low, which partly hides that in the temperature.", "The remaining notes are on the crystal's structure and ground state.", "Without a U, the gap in r²SCAN+rVV10 of a compound with moments on an open d shell can be several times too narrow.", "r²SCAN+rVV10 can choose the wrong magnetic order, or give one to a crystal that really has none."], "caution": "Some of these results are doubtful; see the notes after them.", "values": {"neel_temperature_K": 52, "mean_field_temperature_K": 307, "curie_weiss_temperature_K": -307, "model_keeps_the_order": true, "magnon_bandwidth_meV": 51, "fastest_magnon_speed_km_per_s": 13, "slowest_magnon_speed_km_per_s": 4.5, "mean_spins_with_what_they_induce_μB": {"Cr": 3.0}, "chief_couplings": [{"pair": "Cr–Cr", "distance_Å": 3.18, "neighbours": 2, "spins": "opposed", "J_meV": -40.4}, {"pair": "Cr–Cr", "distance_Å": 3.36, "neighbours": 2, "spins": "parallel", "J_meV": -1.4}, {"pair": "Cr–Cr", "distance_Å": 6.95, "neighbours": 2, "spins": "opposed", "J_meV": 0.7}, {"pair": "Cr–Cr", "distance_Å": 7.07, "neighbours": 4, "spins": "parallel", "J_meV": 0.7}]}, "structure": {"cell": {"a": 8.845, "b": 3.36, "c": 13.14}, "sites": [["Cr", "4c", 0.1365, 0.25, 0.0461], ["P", "4c", 0.0752, 0.25, 0.6438], ["S", "4c", 0.0183, 0.25, 0.8876], ["S", "4c", 0.1757, 0.25, 0.4965], ["S", "4c", 0.2831, 0.25, 0.2049]], "relaxed_in": "r²SCAN+rVV10", "starting_structure": "a guess, made by putting other elements into another crystal's structure, and relaxing or resizing it with learned potentials"}, "ground_state": {"method": "r²SCAN+rVV10", "program": "dft", "energy_above_hull_meV_per_atom": 95, "magnetic_order": "antiferromagnetic"}, "notes_on_the_results": {"notes": ["They are fitted to E = −Σ J e·e over pairs of unit vectors, so a positive J favours parallel spins. There are 5 couplings, out to 7.1 Å, which take in those of longer bonds. Of the couplings, 1 is too small to tell from none, and taken as none. The fit has no separate term for 2 bonds within that reach, the shortest at 5.72 Å, so their couplings are either missing or taken in by others. The model lacks a coupling between spins two steps apart along a row of neighbours, at 6.7 Å, which no order in a merely doubled cell can show. The fit misses the energies by 0.76 meV per spin, where those energies span 83 meV per spin.", "All of one atom's couplings add up to: Cr +79.4 meV. In such a sum each counts as positive where it favours this order. In the model, parallel spins lie 79 meV per spin above this order, with the structure held.", "In the model this order is stable against every small turn, so no spiral, canting or other order lies lower. But the coupling that the model lacks, two steps along a row, can turn such an order into a spiral, and usually lowers the ordering temperature. So a spiral isn't ruled out for the crystal.", "Once relaxed, the crystal with parallel spins lies only 14.7 meV per spin above this order, which is far less than in the model. So that state has another structure or other moments, which the model leaves out.", "The remaining notes are on the crystal's structure and ground state.", "Against the structure on which the magnetic orders were first compared, the lowest one's relaxation strains the crystal by up to 3.0% and shifts atoms by up to 0.09 Å."]}, "run_times": {"this_property": ["r²SCAN+rVV10 single point, 12 runs (spin-polarised): from 9 s (20 atoms, 60 k-points) to 23 s (40 atoms, 45 k-points) on 16 vCPUs (AMD EPYC), summing to 3.1 min.", "UppASD, classical Heisenberg Monte Carlo temperature scan with the model's ground state and spin waves (4 spins and 20 couplings per cell, supercells of some thousands of spins): 20 s on 16 vCPUs (AMD EPYC).", "Together these used 55 vCPU-minutes."]}}